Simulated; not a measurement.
{"formula": "Y5Ir4Au", "space_group": "P4/mmm", "property": "plasma frequency and Fermi velocity", "method": {"name": "r²SCAN", "program": "The DFT code and BoltzTraP2 26.3.1", "known_error": "In our tests on 28 metals, its plasma frequencies missed the measured ones by 13% in the median and were mostly too high, most of all in the magnets Fe and FeSn, at 1.7 and 2.6 times the measured."}, "notes": ["BoltzTraP2 interpolated the bands from 675 irreducible k-points. The sums over the Fermi surface are at 300 K, without spin–orbit coupling. The plasma frequency is Drude's, unscreened. All electrons are taken to have one mean free path λ, which isn't calculated. Correlations that make electrons heavier are left out.", "These are the figures of the magnetic order that is given, and can change much with that order."], "caution": "The crystal's structure or ground state is in some doubt; see the notes after the results.", "values": {"plasma_frequency_eV": 4.22, "rms_fermi_velocity_1e5_m_per_s": 7.18, "resistivity_times_mean_free_path_1e-16_ohm_m2": 20.8, "lowest_plasma_frequency_eV": 4.11, "highest_plasma_frequency_eV": 4.42, "resistivity_times_mean_free_path_along_best_axis_1e-16_ohm_m2": 20.3, "resistivity_times_mean_free_path_along_worst_axis_1e-16_ohm_m2": 21.1}, "structure": {"cell": {"a": 3.411, "c": 17.678}, "sites": [["Y", "1a", 0, 0, 0], ["Y", "2g", 0, 0, 0.1943], ["Y", "2g", 0, 0, 0.389], ["Ir", "2h", 0.5, 0.5, 0.0976], ["Ir", "2h", 0.5, 0.5, 0.2941], ["Au", "1d", 0.5, 0.5, 0.5]], "relaxed_in": "r²SCAN", "starting_structure": "a calculated one from the Alexandria database"}, "ground_state": {"method": "r²SCAN", "program": "dft", "energy_above_hull_meV_per_atom": 0, "magnetic_order": "antiferromagnetic", "kind_of_order_is_decided_in_this_method": false}, "notes_on_the_results": {"notes": ["The plasma frequency is 4.11 eV in the ab plane and 4.42 along c, with a root mean square of 4.22. On their own k-mesh, these sums have 0.27 states per eV and atom at the Fermi level.", "The resistivity times λ is 21.1 × 10⁻¹⁶ Ω m² in the ab plane and 20.3 along c, with a harmonic mean of 20.8.", "The remaining notes are on the crystal's structure and ground state.", "The magnetic order is undecided, since the lowest states are too close to rank with confidence. DFT often gives a metal weak moments that the real one lacks, so this one's may not be real."]}, "run_times": {"this_property": ["r²SCAN single point with band energies, 8 runs (10 atoms, 400 k-points, spin-polarised): from 14 s (bands at 56 k-points) to 1.8 min (bands at 337 k-points) on 16 vCPUs, summing to 10 min.", "BoltzTraP2, band interpolation and Boltzmann transport, 4 runs (10 atoms, 22 bands): from 19 s (126 irreducible k-points) to 26 s (675 irreducible k-points) on 4 vCPUs (AMD EPYC), summing to 87 s.", "Together these used 2.8 vCPU-hours."]}}